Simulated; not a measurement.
{"formula": "Sb2S3", "space_group": "Pnma", "property": "the gap in a hybrid made for molecules, with unscreened exchange at long range", "method": {"name": "a long-range corrected hybrid, starting from the crystal as relaxed in r²SCAN+rVV10", "program": "dft", "settings": {"hybrid": "CAM-B3LYP"}, "run_in": "CAM-B3LYP", "as_run": ["The DFT code calculated the crystal as relaxed in r²SCAN+rVV10, with no atom moved, in CAM-B3LYP, which has 19% exact exchange at short range and 65% at long range, with parameters fitted to molecules."], "in_general": "CAM-B3LYP (Yanai et al., 2004) and LC-ωPBE (Vydrov and Scuseria, 2006) lack a crystal's screening. Spin–orbit coupling and zero-point motion are left out. Allowing for those, in our tests CAM-B3LYP's gaps were 1 to 3 eV too wide in semiconductors and main-group oxides, and LC-ωPBE's 4 to 5, reaching 5 and 7 with partly filled d shells. CAM-B3LYP was within about 1 eV in alkali halides and alkaline-earth fluorides. The DFT code gives the levels and the moments. Our own scripts find the band edges, taking levels between the k-mesh's points from a like hybrid of shorter range."}, "notes": ["The DFT code calculated the crystal as relaxed in r²SCAN+rVV10, with no atom moved, in CAM-B3LYP, which has 19% exact exchange at short range and 65% at long range, with parameters fitted to molecules."], "structure": {"cell": {"a": 11.479, "b": 3.842, "c": 11.214}, "sites": [["Sb", "4c", 0.0289, 0.25, 0.1732], ["Sb", "4c", 0.3526, 0.25, 0.965], ["S", "4c", 0.0496, 0.25, 0.6223], ["S", "4c", 0.2046, 0.25, 0.3091], ["S", "4c", 0.376, 0.25, 0.5608]], "relaxed_in": "r²SCAN+rVV10", "starting_structure": "a measured one from the Crystallography Open Database"}, "values": {"band_gap_by_CAM-B3LYP_in_eV": 4.21}, "notes_on_the_results": {"notes": ["Band gap (CAM-B3LYP): 4.21 eV, indirect, from Γ to the zone-boundary point k = (0, 0, 0.5). At their nearest, the two edges' k-points lie 0.28 Å⁻¹ apart. The least direct gap is 4.31 eV, at Γ. r²SCAN+rVV10's own gap is 1.47 eV, and its least direct gap is 1.60 eV. Here k is in the reciprocal axes of the conventional cell."]}, "run_times": {"this_calculation": ["CAM-B3LYP single point (20 atoms, 32 k-points): 2.8 min on 32 vCPUs (Intel Xeon).", "The DFT code, double-range-separated hybrid single point with band energies (20 atoms, 32 k-points, bands at 1 k-point): 3.1 min on 32 vCPUs (AMD EPYC).", "Together these used 3.2 vCPU-hours."]}}